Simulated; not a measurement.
{"formula": "HfV2Se6", "space_group": "C2/m", "property": "Bader charges", "method": {"name": "r²SCAN+rVV10, with Bader's analysis of the density", "program": "our DFT code", "known_error": "In our tests on over 100 crystals, our DFT code's and VASP's mean charges of an element differed by 0.01 e in the median, and by about 0.3 e at most, in perchlorates, where our DFT code's match a calculation with all the electrons."}, "notes": ["Sites are numbered by element in the order of the structure's list, and are given only where an element's atoms differ by 0.05 e or more.", "A Bader charge is not an oxidation state: in a salt it's usually smaller, and in an alloy it also counts how the atoms share the space.", "Our own script averages the atoms' charges, and gives any maximum of the density on a bond between two like atoms of a non-metal or metalloid to those atoms.", "Electrons between the atoms, as in an electride, count as an atom's unless the density has a maximum there.", "The values leave out spin–orbit coupling.", "The remaining notes are on the crystal's structure and ground state.", "Without a U, r²SCAN+rVV10 can turn an insulating sulfide or selenide with moments into a metal, as r²SCAN did GaV₄S₈ in our tests, though most such metals had no gap in HSE06 either.", "r²SCAN+rVV10 can give a metal moments that are too large, or that the real one lacks, and can choose the wrong order."], "caution": "The crystal's structure or ground state is in some doubt; see the notes after the results.", "structure": {"cell": {"a": 16.188, "b": 3.511, "c": 7.558, "beta": 108.64}, "sites": [["Hf", "2a", 0, 0, 0], ["V", "4i", 0.3246, 0, 0.6554], ["Se", "4i", 0.1726, 0, 0.1024], ["Se", "4i", 0.1662, 0, 0.5768], ["Se", "4i", 0.4947, 0, 0.7394]], "relaxed_in": "r²SCAN+rVV10", "starting_structure": "a calculated one from the Alexandria database"}, "values": {"mean_charges_e": {"Hf": 2.01, "V": 1.41, "Se": -0.81}, "charges_of_unlike_sites_e": {"Se1": -0.81, "Se2": -0.71, "Se3": -0.9}, "mean_basin_volumes_Å3": {"Hf": 12.7, "V": 9.9, "Se": 28.5}}, "ground_state": {"method": "r²SCAN+rVV10", "program": "our DFT code", "energy_above_hull_meV_per_atom": 50, "magnetic_order": "ferromagnetic", "kind_of_order_is_decided_in_this_method": false}, "notes_on_the_results": {"notes": ["The remaining notes are on the crystal's structure and ground state.", "The magnetic order is undecided, since the lowest states are too close to rank with confidence."]}, "run_times": {"this_property": ["Our DFT code, r²SCAN+rVV10 single point with Bader charges (9 atoms, 450 k-points, spin-polarised): 52 s on 16 vCPUs (AMD EPYC)."]}}